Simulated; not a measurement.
{"formula": "NaInGeS4", "space_group": "Cmcm", "property": "refractive index and optical absorption", "method": {"name": "r²SCAN+rVV10 by independent particles, moved to HSE06's gap, without excitons, local fields, phonons or spin–orbit coupling", "program": "dft", "known_error": "In our tests on 54 crystals with direct gaps over 1.2 eV, it missed the refractive index measured below the gap by 3% on average, while Abbe numbers were about a quarter too high, and absorption near the edge was often only half the measured."}, "notes": ["The onsets share the error of HSE06's gap. In our tests on 150 semiconductors to which it gave 1 to 4 eV, HSE06 missed the measured gap by 0.3 eV on average, and was up to about 1 eV too narrow in ionic ones.", "The remaining notes are on the crystal's structure and ground state.", "The gap in r²SCAN+rVV10 is typically 20 to 30% too narrow, by our tests."], "structure": {"cell": {"a": 7.63, "b": 11.706, "c": 7.464}, "sites": [["Na", "4a", 0, 0, 0], ["In", "4c", 0, 0.3625, 0.25], ["Ge", "4c", 0, 0.6402, 0.25], ["S", "8f", 0, 0.241, 0.5195], ["S", "8g", 0.2241, 0.5178, 0.25]], "relaxed_in": "r²SCAN+rVV10", "starting_structure": "a calculated one from the Alexandria database"}, "values": {"refractive_index_at_long_wavelengths": 2.21, "electronic_permittivity": 4.88, "refractive_index_at_589_nm": 2.31, "refractive_index_at_589_nm_by_polarisation": {"along a": 2.19, "along b": 2.37, "along c": 2.36}, "birefringence_at_long_wavelengths": 0.173, "birefringence_at_589_nm": 0.187, "abbe_number": null, "onset_of_direct_absorption_at_1_per_μm_eV": 2.86, "onset_above_band_gap_eV": 0.33, "onset_of_direct_absorption_at_10_per_μm_eV": 4.18, "direct_absorption_at_589_nm_per_μm": 0, "efficiency_of_an_ideal_solar_cell_0.5_μm_thick_by_direct_absorption_percent": 5.2}, "ground_state": {"method": "r²SCAN+rVV10", "program": "dft", "energy_above_hull_meV_per_atom": 34, "magnetic_order": "none"}, "notes_on_the_results": {"notes": ["Every transition is moved up by 0.71 eV, which makes the least direct gap 2.64 eV, as in HSE06. The band gap in HSE06 is 2.53 eV, and without phonons nothing is absorbed between the two.", "The transition across r²SCAN+rVV10's least direct gap, at Γ, is forbidden or nearly so: its Kane energy 2|p|²/m is under 0.01 eV. The first transition at that point whose mean Kane energy is 1 eV or more lies 0.18 eV higher.", "Some polarisation reaches 1 per μm at 2.83 eV, and at 3.54 eV all of them do, a spread of 0.71 eV. By axis, it is first reached at 2.85 eV along a, 3.54 eV along b and 2.83 eV along c.", "Up to 10 eV, the mean ε₂, smoothed by 0.1 eV, has peaks of 9.2 at 7.5 eV and 6.9 at 9.1 eV.", "The mean index rises by 0.0893 from 656 to 486 nm, for an Abbe number of 14.7, which doesn't count, since the crystal absorbs at or near those wavelengths.", "Sunlight (AM1.5G) offers 5.9 mA/cm² above the band gap of 2.53 eV, of which a film 500 nm thick on a mirror, with no reflection at its front, absorbs 2.6 by direct transitions. With only the radiative loss of a perfect absorber with that gap, a film's efficiency would be 5.2%."]}, "run_times": {"this_property": ["HSE06 single point with band energies (14 atoms, 36 k-points, bands at 3 k-points): 21 s on 16 vCPUs (Intel Xeon).", "r²SCAN+rVV10 single point with independent-particle optics (14 atoms, 48 k-points, 122 bands, k·p interpolation between the k-points): 70 s on 4 vCPUs (Intel Xeon).", "r²SCAN+rVV10 single point with independent-particle optics (14 atoms, 48 k-points, 1 k-point for the optics, 25 empty bands): 46 s on 4 vCPUs (Intel Xeon).", "Together these used 13 vCPU-minutes."]}}